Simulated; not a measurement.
{"formula": "KAsSe2", "space_group": "Cc", "property": "dielectric response", "method": {"name": "r²SCAN perturbation theory for the field, and r²SCAN+rVV10 finite displacements for the vibrations, at 0 K", "program": "dft", "known_error": "In our tests against measurements, in r²SCAN, electronic permittivities of main-group and closed-shell compounds were typically 4% too high (65 crystals), and static ones under 20 were 4% off (85, mostly measured at room temperature)."}, "notes": ["The indices and the reflectance, at normal incidence, hold well below the gap and above the vibrations, and the polarisability is by Clausius and Mossotti's relation. A single permittivity is a mean over directions, and the single index and the reflectance follow from the mean electronic permittivity. The principal indices are listed lowest first, and the birefringence is their spread.", "Tensors have x along a and y in the plane of a and b, and a Born tensor is that of the atom at its site's listed position, with a row for each direction of the field. An element's sites are numbered in the structure's order.", "The listed frequencies are harmonic, at Γ and transverse, with each degenerate set given once. Stability away from Γ wasn't calculated.", "The static permittivity is for a cell that keeps its shape, so it leaves out any part from a piezoelectric strain.", "The remaining notes are on the crystal's structure and ground state.", "The gap in r²SCAN+rVV10 is typically 20 to 30% too narrow, by our tests."], "values": {"static_permittivity": 7.9, "electronic_permittivity": 5.14, "ionic_permittivity": 2.76, "refractive_index": 2.27, "principal_refractive_indices": [2.116, 2.146, 2.516], "birefringence": 0.399, "reflectance_below_the_gap": 0.15, "electronic_polarisability_Å3_per_formula_unit": 16.7, "static_permittivity_tensor": [[7.29, 0, 0.99], [0, 6.83, 0], [0.99, 0, 9.57]], "electronic_permittivity_tensor": [[4.81, 0, 0.71], [0, 4.6, 0], [0.71, 0, 6.0]], "born_charges_e": [{"site": "K1", "mean": 1.11, "tensor": [[1.01, -0.06, -0.05], [-0.06, 1.18, 0.13], [0.01, -0.05, 1.14]]}, {"site": "K2", "mean": 1.31, "tensor": [[1.43, 0.01, -0.08], [0.06, 1.3, 0.08], [-0.18, 0.03, 1.2]]}, {"site": "As1", "mean": 1.4, "tensor": [[2.42, -0.18, 0.14], [0.01, 0.34, 0.05], [0.87, 0.57, 1.45]]}, {"site": "As2", "mean": 1.69, "tensor": [[0.37, 0.55, 0.72], [0.27, 2.19, 0.3], [0.07, 0.08, 2.5]]}, {"site": "Se1", "mean": -1.43, "tensor": [[-1.34, -0.47, -0.21], [-0.8, -1.78, -0.27], [-0.43, -0.32, -1.16]]}, {"site": "Se2", "mean": -1.35, "tensor": [[-0.68, -0.18, 0.01], [0.35, -1.55, 0.23], [0, 0.2, -1.82]]}, {"site": "Se3", "mean": -1.44, "tensor": [[-1.89, 0.84, 0.21], [0.19, -1.16, -0.1], [0.03, -0.05, -1.28]]}, {"site": "Se4", "mean": -1.29, "tensor": [[-1.31, 0.47, -0.75], [0.14, -0.52, -0.16], [-0.38, 0.35, -2.05]]}], "infrared_active_frequencies_cm-1": [27, 32, 33, 40, 46, 49, 51, 57, 65, 70, 72, 72, 79, 83, 84, 92, 98, 102, 108, 109, 110, 113, 114, 123, 126, 131, 134, 135, 143, 150, 160, 167, 180, 197, 213, 216, 218, 224, 227, 245, 250, 277, 282, 290, 292], "permittivity_that_each_adds": [0.01, 0.02, 0.09, 0.0, 0.02, 0.04, 0.0, 0.18, 0.0, 0.02, 0.01, 0.01, 0.05, 0.04, 0.24, 0.05, 0.02, 0.3, 0.08, 0.03, 0.16, 0.17, 0.06, 0.01, 0.05, 0.01, 0.04, 0.0, 0.13, 0.0, 0.04, 0.06, 0.05, 0.43, 0.0, 0.04, 0.03, 0.02, 0.04, 0.02, 0.01, 0.03, 0.07, 0.02, 0.03], "other_optical_frequencies_cm-1": [], "highest_polar_longitudinal_frequency_cm-1": 296}, "structure": {"cell": {"a": 7.725, "b": 10.443, "c": 12.548, "beta": 106.95}, "sites": [["K", "4a", 0, 0.0304, 0], ["K", "4a", 0.205, 0.2778, 0.7652], ["As", "4a", 0.1005, 0.4086, 0.092], ["As", "4a", 0.2771, 0.1775, 0.3233], ["Se", "4a", 0.0565, 0.0242, 0.2613], ["Se", "4a", 0.106, 0.3786, 0.2885], ["Se", "4a", 0.3022, 0.2615, 0.0567], ["Se", "4a", 0.3045, 0.1973, 0.5234]], "relaxed_in": "r²SCAN+rVV10", "starting_structure": "a measured one from the Crystallography Open Database"}, "ground_state": {"method": "r²SCAN+rVV10", "program": "dft", "energy_above_hull_meV_per_atom": 0, "magnetic_order": "none"}, "notes_on_the_results": {"notes": ["Of the 2.76 that the ions add to the mean permittivity, 0.43 comes from the vibration at 197 cm⁻¹ (kinetic energy 52% As and 48% Se), 0.30 from that at 102 cm⁻¹ (68% K and 23% Se) and 0.24 from that at 84 cm⁻¹ (46% Se, 28% K and 27% As). The lowest vibration that adds 0.1 or more is at 57 cm⁻¹ (66% Se and 27% K), and adds 0.18. The polar vibrations' mean frequency, weighted by what each adds and taken over inverse squares, is 89 cm⁻¹. That leaves out those under 33 cm⁻¹, which together add only 0.03.", "The lowest optical vibration's kinetic energy is 62% Se, 22% As and 16% K, and the highest one's 52% As and 48% Se."]}, "run_times": {"this_property": ["r²SCAN+rVV10 finite-difference Γ-point phonons with their ground state (16 atoms, 45 k-points): 8.1 min on 16 vCPUs (Intel Xeon).", "r²SCAN DFPT permittivity and Born charges with their ground state (16 atoms, 45 k-points, further k-points of its own for the field's response): 4.2 min on 4 vCPUs (Intel Xeon 6975P-C).", "Together these used 2.4 vCPU-hours."]}}